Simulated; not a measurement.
{"material": "amorphous As₁₈Ge₁₆P₇Se₅₉", "nominal_atomic_percent": {"As": 18.0, "Ge": 16.0, "P": 7.0, "Se": 59.0}, "how_its_cells_were_made": "A learned potential (a NEP) cooled 6 melts of about 100 atoms (starting temperature 1200 K) at 0.7 K/ps, under 0.3 GPa, and another, PET-MAD, annealed them. VASP, in r²SCAN+rVV10 without spin, then relaxed each glass's atoms and volume at 0 K. The melts were cooled under a load, which was chosen to bring six trial glasses near their measured densities. So fast a quench leaves more disorder than a real glass has, and the composition may really crystallise or unmix.", "cell": "Number 6 of 6. One cell's values scatter about the glass's.", "atoms_in_the_cell": {"As": 19, "Ge": 16, "P": 7, "Se": 60}, "structure": {"method": "A learned potential's quench, last relaxed in r²SCAN+rVV10 by our DFT code.", "cubic_cell_side_angstrom": 14.395, "positions_angstrom": {"As": [[12.3, 3.6, 3.74], [6.88, 7.03, 13.59], [5.58, 5.12, 4.01], [5.59, 3.53, 0.34], [13.45, 9.88, 7.74], [9.86, 10.0, 7.23], [4.48, 2.99, 7.79], [7.8, 4.1, 3.4], [6.29, 0.3, 6.97], [13.22, 10.06, 11.93], [14.08, 5.86, 6.6], [11.67, 2.16, 9.8], [0.28, 9.0, 4.13], [10.29, 12.0, 2.16], [14.03, 6.77, 3.25], [13.72, 10.4, 2.27], [1.31, 13.32, 6.94], [9.16, 4.72, 5.44], [5.15, 8.15, 12.14]], "Ge": [[8.22, 12.2, 5.37], [1.18, 5.49, 9.43], [5.57, 9.79, 6.08], [10.9, 9.49, 14.33], [9.15, 0.73, 11.08], [7.94, 13.74, 14.18], [4.75, 10.76, 8.94], [14.16, 8.65, 0.53], [9.02, 6.66, 8.4], [13.43, 2.42, 0.04], [1.84, 12.07, 10.54], [13.46, 0.88, 5.51], [4.89, 12.11, 12.4], [1.02, 1.02, 3.12], [2.84, 5.0, 12.53], [8.09, 3.28, 9.09]], "P": [[0.51, 4.85, 12.92], [6.74, 7.1, 3.38], [3.77, 9.21, 3.03], [10.52, 1.01, 1.63], [10.34, 3.39, 8.32], [2.31, 12.27, 3.33], [10.69, 3.21, 2.04]], "Se": [[2.8, 9.95, 10.02], [4.51, 11.8, 6.8], [3.47, 7.06, 13.55], [8.92, 7.23, 12.32], [0.15, 3.88, 8.03], [9.21, 9.53, 12.69], [12.2, 7.54, 14.1], [7.95, 12.2, 1.58], [5.48, 8.24, 1.85], [0.7, 2.88, 1.69], [13.88, 12.0, 10.58], [0.93, 10.98, 6.66], [8.17, 5.98, 1.95], [4.15, 1.07, 6.24], [3.63, 4.77, 6.79], [1.14, 7.29, 7.92], [0.06, 2.68, 12.3], [5.87, 8.79, 8.22], [14.15, 6.11, 11.24], [11.02, 5.48, 8.87], [13.65, 13.88, 3.58], [6.02, 12.22, 10.31], [3.62, 2.95, 13.51], [12.19, 11.4, 13.69], [10.55, 2.42, 11.94], [5.29, 10.09, 13.6], [4.3, 4.64, 2.04], [9.61, 8.78, 9.31], [5.63, 13.97, 13.73], [9.13, 13.06, 12.25], [0.9, 9.52, 13.0], [1.2, 5.65, 4.68], [1.07, 2.12, 5.24], [7.41, 10.1, 4.58], [7.01, 14.13, 4.75], [11.45, 2.12, 5.46], [2.49, 13.74, 9.01], [4.03, 8.29, 5.12], [8.38, 6.9, 6.11], [11.12, 5.61, 4.36], [1.17, 6.96, 1.41], [1.37, 11.42, 1.44], [8.67, 1.55, 0.34], [4.47, 11.4, 3.19], [12.26, 0.38, 0.3], [3.37, 5.05, 10.22], [6.48, 4.84, 12.81], [10.36, 0.21, 9.1], [7.04, 1.71, 10.59], [2.99, 14.29, 2.46], [2.66, 12.93, 12.57], [13.56, 14.21, 7.6], [10.46, 12.33, 4.54], [7.05, 2.71, 6.95], [11.82, 4.15, 0.36], [10.32, 9.58, 2.23], [7.26, 5.47, 9.55], [11.63, 11.48, 7.87], [8.39, 11.92, 7.71], [12.79, 8.77, 5.63]]}}, "density": {"method": "The volume that VASP's r²SCAN+rVV10 gave after the learned potential's quench.", "known_error": "It was about 4% under the measured density in 32 chalcogenide glasses and films.", "g_per_cm3": 4.2}, "thermal_conductivity": {"method": "Calculated by the harmonic theory of Allen and Feldman, in r²SCAN+rVV10 without spin, by our plane-wave PAW DFT code. That relaxed the cell's atoms again at its volume, to 0.003 eV/Å, and found its force constants by perturbation theory, at 300 eV and Γ. They were interpolated to 4×4×4 wavevectors, with the long-ranged forces of the Born charges. A mode's diffusivity sums its couplings to the others by the heat flux, and we gave that sum's delta function a Gaussian's standard deviation of 0.4 meV, which is four spacings of the lower half of the modes. The modes have Bose–Einstein statistics, and the structure is frozen at every temperature. Anharmonicity, the long free paths of sound waves, any electrons' heat and a film's interfaces are left out.", "known_error": "It usually reads low, and it failed its check on changes. For about 35 chalcogenide glasses and films at room temperature, it gave a median of about 0.75 of the measured value, and 0.6 to 1.15 for eight in ten. Most bulk selenides read about 0.7, as did Ge₂Sb₂Te₅, the best-measured film, while one laboratory's films and two Te-rich glasses mostly read high. It followed the changes among bulk Ge–Ga–Se glasses, but among like tellurides it did worse than assuming none. Other temperatures are unchecked, and many such glasses soften or crystallise below 600 K.", "at_300_k_w_per_m_k": 0.151, "along_x_y_and_z_at_300_k_w_per_m_k": [0.149, 0.131, 0.173], "by_temperature_w_per_m_k": {"100 K": 0.135, "150 K": 0.144, "200 K": 0.148, "250 K": 0.15, "300 K": 0.151, "400 K": 0.152, "500 K": 0.153, "600 K": 0.153}}, "dielectric_response": {"method": "Perturbation theory in r²SCAN+rVV10 by our DFT code, on one shifted k-point, with the ions' part from the harmonic modes at Γ. One soft mode can dominate that part in a cell.", "known_error": "These weren't checked against measurements, and defect levels in a quenched cell's gap can inflate them. In 99 chalcogenide cells the electronic constant was a median 6% above that of a method in VASP, and the static one 9%.", "electronic_dielectric_constant": 7.11, "static_dielectric_constant": 9.21, "mean_born_charges_e": {"As": 1.31, "Ge": 2.46, "P": 0.67, "Se": -1.15}}, "run_times": ["r²SCAN+rVV10 relaxation, perturbation theory with a field and Allen–Feldman sums in our DFT code (102 atoms): 1,001 s on 16 vCPUs (AMD EPYC)."]}